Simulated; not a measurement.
{"formula": "LiBH4", "space_group": "Ama2", "property": "spin–orbit splittings at the band edges", "method": {"name": "r²SCAN with spin–orbit coupling", "program": "dft", "known_error": "In our tests on 11 semiconductors with no atom heavier than tellurium, r²SCAN's split-off energies were typically 5% under the measured ones (in Carrier and Wei, arXiv:cond-mat/0403409), while its gaps are usually too narrow, and its spin splittings have had only one test against measurement (Sakano et al., arXiv:1205.3005)."}, "notes": ["The bands, and so the gap, were made self-consistent with spin–orbit coupling, with no atom moved.", "Coordinates of k are in the reciprocal axes of the conventional cell.", "The remaining notes are on the crystal's structure and ground state.", "A real form can lie above another if it is made at high pressure or temperature. DFT can also misrank two forms, as r²SCAN puts rutile above anatase, and hcp Co above bcc.", "The gap in r²SCAN is typically 20 to 30% too narrow, by our tests."], "caution": "The crystal's structure or ground state is in some doubt; see the notes after the results.", "structure": {"cell": {"a": 6.275, "b": 5.653, "c": 5.642}, "sites": [["Li", "4a", 0, 0, 0], ["B", "4b", 0.25, 0.2359, 0.2385], ["H", "4b", 0.25, 0.0206, 0.2398], ["H", "4b", 0.25, 0.2878, 0.4473], ["H", "8c", 0.0922, 0.3152, 0.1408]], "relaxed_in": "r²SCAN", "starting_structure": "a calculated one from the Materials Project"}, "values": {"r²SCAN_gap_without_the_coupling_eV": 5.94, "r²SCAN_gap_with_the_coupling_eV": 5.94, "valence_top_at": "near k = (0, 0.29, 0.33)", "conduction_bottom_at": "zone-boundary point k = (0, 1, 0)", "valence_spin_splitting_meV": 0, "conduction_spin_splitting_meV": 0, "conduction_spin_splitting_coefficient_α_eV_Å": "under 0.05"}, "ground_state": {"method": "r²SCAN", "program": "dft", "energy_above_hull_meV_per_atom": 20, "magnetic_order": "none"}, "notes_on_the_results": {"notes": ["Without the coupling, neither edge is a threefold level that lies clear of the other bands, so no split-off energy is given.", "Spins at the valence edge: the band's two branches lie within 1 meV of each other. The edge is a valley away from the k-points at which time reversal makes them meet, so it has no linear coefficient.", "Spins at the conduction edge: the band's two branches lie within 1 meV of each other. Near the zone-boundary point k = (0, 1, 0) they have no splitting that is linear in k, or one with a coefficient under 0.05 eV Å.", "The remaining notes are on the crystal's structure and ground state.", "The crystal lies 20 meV per atom above another structure of this formula, one from the Materials Project in space group Pnma."]}, "run_times": {"this_property": ["r²SCAN+SOC single point with band energies (12 atoms, 96 k-points, with a search for the band edges over many further k-points): 9 s on 16 vCPUs (AMD EPYC)."]}}